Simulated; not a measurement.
{"formula": "HfFeCoSn", "space_group": "F-43m", "property": "relaxed structure and formation energy", "method": {"name": "r²SCAN", "program": "dft", "known_error": "On magnetic metals in our tests, it missed measured formation enthalpies by 0.08 eV per atom and volumes by 2% on average. Its competing phases and elements may have used any of our builds. Put on one zero, their energies agreed within 0.13 meV per atom in nine of ten, but about one magnetic run in fifty ended in another state."}, "notes": ["A learned potential took the relaxation's first steps, and DFT finished it. No distortion of lower symmetry was looked for, except any that an order of spins or orbitals brings, so the crystal may be unstable against one.", "The values with spin–orbit coupling rest on a further run, with no atom moved and the spins started along c. All the others leave it out.", "The hull is built from a list of measured and predicted phases of these elements, in the same method. Most of those were relaxed by a learned potential and then loosely by DFT, which in a few left the potential's cell as it was.", "In our tests the cohesive energies of 22 transition metals missed by 0.4 eV per atom on average, and a compound carries its elements' errors in proportion.", "The states at the Fermi level are averaged over about 0.1 eV.", "Our list of phases has no other structure of this formula, so none was compared.", "r²SCAN puts the magnetic metals Cr, Fe and Co too low in energy beside many of their compounds, so one that has been made can seem unstable, most of all where that element is among its competing phases. In our tests, the formation energies of CoSb, Co₂P, Zr₂Co, HfCo₂, FeGe, FeSi and Cr₃Si lay about 0.1 to 0.2 eV per atom above measured ones, but those of Pt's alloys with Cr or Fe (CrPt₃, FePt, FePt₃ and Fe₃Pt) lay about as far below. r²SCAN puts grey tin, the reference for Sn, about 0.1 eV per atom too far below white tin, the metal (against the real difference in Mehl et al., arXiv:2010.07168). So a metal's formation energy can be about 0.1 eV too high for each Sn atom, as our fit to measured intermetallics also finds, with a wide scatter. That changes its energy above the hull only where elemental Sn is a competing phase.", "r²SCAN can give a metal moments that are too large, or that the real one lacks, and can choose the wrong order."], "caution": "Some of these results are doubtful; see the notes after them.", "structure": {"cell": {"a": 6.246}, "sites": [["Hf", "4a", 0, 0, 0], ["Fe", "4c", 0.25, 0.25, 0.25], ["Co", "4d", 0.75, 0.75, 0.75], ["Sn", "4b", 0.5, 0.5, 0.5]], "relaxed_in": "r²SCAN", "before_relaxation": {"source": "a calculated one from the Open Quantum Materials Database", "space_group": "F-43m", "cell": {"a": 6.216}, "sites": [["Hf", "4a", 0, 0, 0], ["Fe", "4c", 0.25, 0.25, 0.25], ["Co", "4d", 0.75, 0.75, 0.75], ["Sn", "4b", 0.5, 0.5, 0.5]]}}, "values": {"formation_energy_eV_per_atom": -0.233, "energy_above_hull_meV_per_atom": 76, "cohesive_energy_eV_per_atom": 4.99, "band_gap_eV": 0.0, "states_at_fermi_level_per_eV_per_atom": 0.3, "unenhanced_sommerfeld_coefficient_mJ_per_K2_per_mol_of_atoms": 0.71, "density_g_per_cm3": 11.23, "volume_Å3_per_atom": 15.23, "magnetic_order": "antiferromagnetic", "kind_of_order_is_decided_in_this_method": true, "net_moment_μB_per_formula_unit": 0.0, "formation_energy_with_spin_orbit_eV_per_atom": -0.234, "band_gap_with_spin_orbit_eV": 0.0, "states_at_fermi_level_with_spin_orbit_per_eV_per_atom": 0.3, "dimensions_of_bonding": 3, "is_polar": false, "nearest_neighbours_Å": {"Fe–Sn": 2.7, "Hf–Co": 2.7, "Hf–Fe": 2.7}, "neighbours": {"Hf": "4 Fe at 2.70 Å, 4 Co at 2.70 Å and 6 Sn at 3.12 Å", "Fe": "4 Hf at 2.70 Å, 4 Sn at 2.70 Å and 6 Co at 3.12 Å", "Co": "4 Hf at 2.70 Å, 4 Sn at 2.70 Å and 6 Fe at 3.12 Å", "Sn": "4 Fe at 2.70 Å, 4 Co at 2.70 Å and 6 Hf at 3.12 Å"}, "lowest_mixture_of_other_formulas": [{"formula": "Fe9Co7", "space_group": "Pm-3m", "share_of_atoms": 0.444, "formation_energy_eV_per_atom": -0.205, "structure_is_from": "the Materials Project"}, {"formula": "Hf5Sn4", "space_group": "P6_3/mcm", "share_of_atoms": 0.333, "formation_energy_eV_per_atom": -0.436, "structure_is_from": "the Materials Project"}, {"formula": "HfSn2", "space_group": "P6_222", "share_of_atoms": 0.111, "formation_energy_eV_per_atom": -0.264, "structure_is_from": "the Materials Project"}, {"formula": "Co2HfSn", "space_group": "Fm-3m", "share_of_atoms": 0.111, "formation_energy_eV_per_atom": -0.39, "structure_is_from": "the Materials Project"}], "energy_above_that_mixture_meV_per_atom": 76}, "notes_on_the_results": {"notes": ["The formation energy is relative to hcp Hf, ferromagnetic bcc Fe, ferromagnetic fcc Co (lower in r²SCAN than its usual form) and grey Sn.", "In its magnetic order, a distortion strains the crystal by up to 2.1%, which is averaged out in the structure that is given."]}, "run_times": {"relaxation_and_ground_state": ["The learned potential PET-OMat, first guess at the structure, which DFT may not use (4 atoms): 8 s on 4 vCPUs (Intel Xeon).", "r²SCAN single point, 17 runs: from 5 s (4 atoms, 8×8×8 k-mesh, light settings) to 66 s (16 atoms, 128 k-points, spin-polarised, light settings) on 4 vCPUs (AMD EPYC), summing to 6.4 min.", "r²SCAN single point (16 atoms, 128 k-points, spin-polarised, light settings): 25 s on 16 vCPUs (AMD EPYC).", "r²SCAN relaxation, 3 runs (4 atoms, spin-polarised): from 16 s (9×9×9 k-mesh, 5 steps) to 19 s (8×8×8 k-mesh, 8 steps) on 4 vCPUs (AMD EPYC), summing to 51 s.", "r²SCAN relaxation, 6 runs (spin-polarised, 5 steps): from 12 s (8 atoms, 288 k-points) to 23 s (4 atoms, 15×15×15 k-mesh) on 16 vCPUs (AMD EPYC), summing to 96 s.", "r²SCAN single point (4 atoms, 8×8×8 k-mesh, spin-polarised, light settings): 16 s on 4 vCPUs (AMD EPYC).", "r²SCAN single point with band energies (8 atoms, 720 k-points, bands at 186 k-points, spin-polarised): 29 s on 16 vCPUs (AMD EPYC).", "r²SCAN single point with density of states (8 atoms, 245 k-points, 1,960-point k-mesh for the density of states, spin-polarised): 19 s on 16 vCPUs (AMD EPYC).", "r²SCAN+SOC single point with density of states (8 atoms, 245 k-points, 1,960-point k-mesh for the density of states): 42 s on 16 vCPUs (AMD EPYC).", "Together these used 87 vCPU-minutes."]}}